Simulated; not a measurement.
{"formula": "NbFeSn", "space_group": "F-43m", "property": "Mössbauer parameters", "of": {"nucleus": "119Sn"}, "method": {"name": "r²SCAN", "program": "dft", "known_error": "In our tests its isomer shifts missed 27 measured ones by 0.12 mm/s on average, and its splittings were typically a quarter off, and too large for tin(II)."}, "notes": ["The parameters are for atoms at rest. Velocities are for the γ ray of 23.87 keV.", "The hyperfine field rests on the calculated magnetic order, leaves out its orbital and dipolar parts, and isn't given as a value. At Sb in Pd₂MnSb it was 15% too large (Phys. Rev. C 13, OSTI 7362589).", "The isomer shift is against CaSnO₃ or SnO₂, from the density at the nucleus by a straight line that is fitted to the measured shifts of 27 sites. How well it ranks similar crystals hasn't been tested.", "The values leave out spin–orbit coupling.", "The remaining notes are on the crystal's structure and ground state.", "r²SCAN puts the magnetic metals Cr, Fe and Co too low in energy beside many of their compounds, so one that has been made can seem unstable, most of all where that element is among its competing phases.", "r²SCAN can give a metal moments that are too large, or that the real one lacks, and can choose the wrong order."], "caution": "The crystal's structure or ground state is in some doubt; see the notes after the results.", "structure": {"cell": {"a": 6.034}, "sites": [["Nb", "4a", 0, 0, 0], ["Fe", "4c", 0.25, 0.25, 0.25], ["Sn", "4b", 0.5, 0.5, 0.5]], "relaxed_in": "r²SCAN", "starting_structure": "a calculated one from the Open Quantum Materials Database"}, "values": {"sites": {"Sn": {"isomer_shift_mm_per_s": 1.47, "quadrupole_splitting_mm_per_s": 0, "contact_hyperfine_field_T": null}}}, "ground_state": {"method": "r²SCAN", "program": "dft", "energy_above_hull_meV_per_atom": 86, "magnetic_order": "ferrimagnetic"}, "notes_on_the_results": {"notes": ["At Sn the calculation gives a contact hyperfine field of +4.1 T, counted as positive along the crystal's net spin moment.", "By Löwdin's projections, Sn's valence shell holds 1.32 s and 3.15 p electrons. These counts move charge from anions to cations, so they compare only between sites with like neighbours, and to about 0.03 electron. In a few test crystals an s electron was worth about +3.6 mm/s of shift, and a p electron −0.4.", "The remaining notes are on the crystal's structure and ground state.", "Learned potentials relaxed some other structures of this formula and put them higher, and DFT didn't calculate them, so one may still be lower."]}, "run_times": {"this_property": ["r²SCAN single point with electric field gradients (3 atoms, 26×26×26 k-mesh, spin-polarised): 42 s on 16 vCPUs (AMD EPYC).", "r²SCAN single point with electric field gradients (3 atoms, 19×19×19 k-mesh, spin-polarised): 63 s on 4 vCPUs (AMD EPYC).", "r²SCAN single point (3 atoms, 16×16×16 k-mesh, spin-polarised): 48 s on 4 vCPUs (AMD EPYC).", "Together these used 19 vCPU-minutes."]}}